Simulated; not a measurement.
{"formula": "Ti5Ta4Nb2", "space_group": "P-1", "property": "relaxed structure and formation energy", "method": {"name": "r²SCAN", "program": "dft", "known_error": "On alloys and other crystals with few anions or none in our tests, it missed measured formation enthalpies by 0.05 eV per atom and volumes by 1.5% on average. Its competing phases and elements may have used any of our builds. Put on one zero, their energies agreed within 0.13 meV per atom in nine of ten, but about one magnetic run in fifty ended in another state."}, "notes": ["The values with spin–orbit coupling rest on a further run, with no atom moved and the spins started along c. All the others leave it out.", "The hull is built from a list of measured and predicted phases of these elements, in the same method. Most of those were relaxed by a learned potential and then loosely by DFT, which in a few left the potential's cell as it was.", "In our tests the cohesive energies of 22 transition metals missed by 0.4 eV per atom on average, and a compound carries its elements' errors in proportion.", "The states at the Fermi level are averaged over about 0.1 eV.", "A label such as Ti1 counts that element's sites, in the structure's order.", "The formation energy is relative to ω-Ti (lower in r²SCAN than its usual form), bcc Ta and bcc Nb.", "Our list of phases has no other structure of this formula, so none was compared.", "r²SCAN can give a metal moments that are too large, or that the real one lacks, and can choose the wrong order."], "caution": "Some of these results are doubtful; see the notes after them.", "structure": {"cell": {"a": 2.809, "b": 7.184, "c": 9.787, "alpha": 92.32, "beta": 95.69, "gamma": 96.99}, "sites": [["Ti", "1a", 0, 0, 0], ["Ti", "2i", -0.0018, 0.8137, 0.4513], ["Ti", "2i", 0.4618, 0.0931, 0.2792], ["Ta", "2i", 0.1995, 0.6362, 0.9085], ["Ta", "2i", 0.2727, 0.4589, 0.3629], ["Nb", "2i", 0.3837, 0.2707, 0.8211]], "relaxed_in": "r²SCAN", "before_relaxation": {"source": "a calculated one from the Alexandria database", "space_group": "P-1", "cell": {"a": 2.851, "b": 7.17, "c": 9.735, "alpha": 92.3, "beta": 95.13, "gamma": 99.3}, "sites": [["Ti", "1a", 0, 0, 0], ["Ti", "2i", 0.1209, 0.8164, 0.4644], ["Ti", "2i", 0.3514, 0.0955, 0.2725], ["Ta", "2i", 0.2048, 0.638, 0.9094], ["Ta", "2i", 0.2835, 0.4603, 0.364], ["Nb", "2i", 0.3672, 0.265, 0.8153]]}}, "values": {"formation_energy_eV_per_atom": 0.054, "energy_above_hull_meV_per_atom": 58, "cohesive_energy_eV_per_atom": 6.14, "band_gap_eV": 0.0, "states_at_fermi_level_per_eV_per_atom": 1.41, "unenhanced_sommerfeld_coefficient_mJ_per_K2_per_mol_of_atoms": 3.32, "density_g_per_cm3": 9.79, "volume_Å3_per_atom": 17.71, "magnetic_order": "ferrimagnetic", "kind_of_order_is_decided_in_this_method": false, "net_moment_μB_per_formula_unit": 0.61, "formation_energy_with_spin_orbit_eV_per_atom": 0.05, "band_gap_with_spin_orbit_eV": 0.0, "states_at_fermi_level_with_spin_orbit_per_eV_per_atom": 1.42, "dimensions_of_bonding": 3, "is_polar": false, "nearest_neighbours_Å": {"Ti–Nb": 2.79, "Ti–Ti": 2.8, "Ta–Nb": 2.81, "Ta–Ta": 2.81}, "neighbours": {"Ti1": "6 Ti (2 at 2.81, 2 at 2.92 and 2 at 3.33 Å), 4 Nb (2 at 2.86 and 2 at 3.22 Å) and 4 Ta (2 at 2.87 and 2 at 3.27 Å)", "Ti2": "2 Nb at 2.79 and 3.40 Å, 7 Ti at 2.80 to 3.13 Å and 4 Ta at 2.82 to 3.44 Å", "Ti3": "8 Ti at 2.81 to 3.33 Å, 4 Ta (2 at 2.85 to 2.87 and 2 at 3.28 to 3.33 Å) and 2 Nb at 2.85 and 3.35 Å", "Ta1": "4 Nb (2 at 2.81 to 2.85 and 2 at 3.29 to 3.33 Å), 6 Ta at 2.81 to 3.26 Å and 4 Ti (2 at 2.87, 1 at 3.27 and 1 at 3.33 Å)", "Ta2": "6 Ta (4 at 2.81 to 2.87 and 2 at 3.26 to 3.29 Å), 6 Ti at 2.82 to 3.44 Å and 2 Nb at 2.85 and 3.30 Å", "Nb": "6 Ti (3 at 2.79 to 2.86 and 3 at 3.22 to 3.40 Å), 6 Ta (3 at 2.81 to 2.85 and 3 at 3.29 to 3.33 Å) and 2 Nb at 2.81 Å"}, "lowest_mixture_of_other_formulas": [{"formula": "Ti", "share_of_atoms": 0.455}, {"formula": "Ta2Nb3", "space_group": "C2/m", "share_of_atoms": 0.303, "formation_energy_eV_per_atom": -0.005, "structure_is_by_analogy": true}, {"formula": "Ta", "space_group": "P-42_1m", "share_of_atoms": 0.242, "formation_energy_eV_per_atom": -0.01, "lies_below_the_elements_reference": true, "structure_is_from": "the Materials Project"}], "energy_above_that_mixture_meV_per_atom": 58}, "notes_on_the_results": {"notes": ["DFT reaches this structure both by itself and after a learned potential has taken the relaxation's first steps. No distortion of lower symmetry was looked for, except any that an order of spins or orbitals brings, so the crystal may be unstable against one.", "The magnetic order is undecided, since the lowest states are too close to rank with confidence."]}, "run_times": {"relaxation_and_ground_state": ["The learned potential PET-MAD, first guess at the structure, which DFT may not use (11 atoms): 13 s on 4 vCPUs (AMD EPYC).", "r²SCAN single point, 2 runs (11 atoms, 56 k-points, spin-polarised): 29 to 30 s each on 4 vCPUs (AMD EPYC).", "r²SCAN single point, 43 runs: from 7 s (11 atoms, 176 k-points, light settings) to 1.9 min (22 atoms, 288 k-points, spin-polarised) on 16 vCPUs (AMD EPYC), summing to 33 min.", "r²SCAN relaxation, 10 runs: from 25 s (11 atoms, 80 k-points, spin-polarised, 5 steps) to 4.0 min (22 atoms, 288 k-points, spin-polarised, 8 steps) on 16 vCPUs (AMD EPYC), summing to 20 min.", "r²SCAN single point, 11 runs (spin-polarised, light settings): from 45 s (11 atoms, 176 k-points) to 4.8 min (22 atoms, 88 k-points) on 16 vCPUs (AMD EPYC), summing to 26 min.", "r²SCAN single point with band energies (11 atoms, 576 k-points, bands at 586 k-points, spin-polarised): 67 s on 16 vCPUs (AMD EPYC).", "r²SCAN single point with density of states (11 atoms, 120 k-points, 960-point k-mesh for the density of states, spin-polarised): 36 s on 16 vCPUs (AMD EPYC).", "r²SCAN+SOC single point with density of states (11 atoms, 120 k-points, 960-point k-mesh for the density of states): 2.4 min on 16 vCPUs (AMD EPYC).", "Together these used 22 vCPU-hours."]}}